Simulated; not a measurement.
{"formula": "Sr8IrAu2", "space_group": "C2/m", "property": "Bader charges", "method": {"name": "r²SCAN+rVV10, with Bader's analysis of the density", "program": "our DFT code", "known_error": "In our tests on over 100 crystals, our DFT code's and VASP's mean charges of an element differed by 0.01 e in the median, and by about 0.3 e at most, in perchlorates, where our DFT code's match a calculation with all the electrons."}, "notes": ["Sites are numbered by element in the order of the structure's list, and are given only where an element's atoms differ by 0.05 e or more.", "A Bader charge is not an oxidation state: in a salt it's usually smaller, and in an alloy it also counts how the atoms share the space.", "Our own script averages the atoms' charges, and gives any maximum of the density on a bond between two like atoms of a non-metal or metalloid to those atoms.", "Electrons between the atoms, as in an electride, count as an atom's unless the density has a maximum there.", "The values leave out spin–orbit coupling."], "values": {"mean_charges_e": {"Sr": 0.8, "Ir": -2.63, "Au": -1.88}, "charges_of_unlike_sites_e": {"Sr1": 0.86, "Sr2": 0.12, "Sr3": 1.11}, "mean_basin_volumes_Å3": {"Sr": 38.4, "Ir": 54.6, "Au": 51.5}}, "structure": {"cell": {"a": 14.3, "b": 8.743, "c": 7.436, "beta": 91.19}, "sites": [["Sr", "4i", 0.1207, 0, 0.3189], ["Sr", "4i", 0.3716, 0, 0.659], ["Sr", "8j", 0.1181, 0.2401, 0.8398], ["Ir", "2a", 0, 0, 0], ["Au", "4i", 0.2566, 0, 0.9989]], "relaxed_in": "r²SCAN+rVV10", "starting_structure": "a calculated one from the Alexandria database"}, "ground_state": {"method": "r²SCAN+rVV10", "program": "our DFT code", "energy_above_hull_meV_per_atom": 68, "magnetic_order": "none"}, "run_times": {"this_property": ["Our DFT code, r²SCAN+rVV10 single point with Bader charges (11 atoms, 192 k-points): 25 s on 16 vCPUs (AMD EPYC)."]}}